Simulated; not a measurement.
{"material": "amorphous Sb₁₇As₆Te₇₇", "family": "chalcogenide glasses", "design": {"Ge": 0, "As": 6, "Sb": 17, "Si": 0, "Ga": 0, "chalcogens": {"Te": 100}}, "nominal_atomic_percent": {"Sb": 17, "As": 6, "Te": 77.0}, "method": "One small cell of this glass, which a learned potential quenched from the melt. r²SCAN-D3 in the DFT code relaxed the atoms without spin, in a cell whose volume the potential had set, and HSE06 was run on the result. A gap lies between a cell's highest filled and lowest empty levels at Γ. The gap without tail states leaves about four orbitals per hundred atoms out of each band. The formation energy is from the elements' crystals, with no correction. The quench is many orders of magnitude faster than any real melt's, and the glass has no hydrogen or pores, so a deposited film may be denser or lighter. This composition may crystallise or unmix when it is really melted. In tests r²SCAN-D3 lowered the potential's resting cells by 20 to 75 meV/atom, so the potential's structures are approximate. No glass with Sb and without Ge was compared with measurements. In such selenides this potential has given Sb four Se at 2.72 Å, where measured Ge–Ga–Sb–Se glasses have three at 2.58 Å, so this network may be its artefact.", "check_against_measurements": "None of these values has been checked against measurements.", "atoms_in_the_cell": {"As": 5, "Sb": 13, "Te": 60}, "shows_crystalline_order": false, "formation_energy_ev_per_atom": 0.044, "r2scan_gap_ev": 0.293, "r2scan_gap_without_tail_states_ev": 0.913, "hse06_gap_ev": 0.491, "hse06_gap_without_tail_states_ev": 1.202, "relaxation": {"converged": true, "steps": 22, "energy_change_ev": -2.922, "largest_force_left_ev_per_angstrom": 0.039}, "structure_from_the_learned_potential": {"cubic_cell_side_angstrom": 13.874, "positions_angstrom": {"As": [[1.1, 6.654, 13.169], [7.457, 7.046, 12.821], [2.159, 3.247, 13.395], [6.778, 8.151, 6.844], [8.675, 11.777, 1.491]], "Sb": [[8.169, 2.259, 7.056], [9.476, 8.896, 12.636], [11.886, 5.251, 7.492], [9.264, 12.989, 11.47], [0.457, 12.193, 7.119], [12.828, 12.905, 11.031], [4.664, 0.065, 13.513], [2.152, 2.309, 5.763], [12.015, 9.15, 9.087], [9.599, 3.738, 11.038], [9.825, 1.969, 0.623], [2.429, 12.366, 3.426], [5.306, 5.301, 3.941]], "Te": [[7.835, 12.51, 8.969], [0.257, 0.354, 13.324], [10.925, 2.969, 3.817], [1.129, 1.118, 2.861], [12.766, 10.462, 1.204], [3.814, 1.938, 1.762], [0.639, 4.551, 11.556], [5.878, 8.607, 10.322], [5.32, 13.165, 9.878], [2.325, 12.296, 13.663], [11.351, 7.861, 6.526], [11.569, 6.485, 13.538], [11.371, 11.864, 8.222], [9.925, 10.922, 5.899], [6.45, 10.771, 3.884], [3.551, 5.551, 13.745], [2.726, 5.317, 2.722], [3.784, 2.087, 11.704], [13.181, 1.323, 6.601], [13.848, 2.26, 9.271], [0.558, 8.505, 5.002], [1.765, 8.29, 11.207], [8.526, 5.08, 6.851], [12.304, 6.77, 2.373], [5.202, 13.264, 2.956], [0.752, 5.888, 8.223], [3.055, 13.129, 6.109], [4.473, 9.812, 0.173], [9.234, 8.899, 9.799], [2.178, 8.937, 1.49], [9.128, 5.409, 4.139], [5.064, 2.788, 5.18], [7.527, 11.184, 12.944], [10.169, 9.597, 2.048], [1.427, 5.25, 5.571], [10.799, 13.12, 0.576], [11.394, 5.886, 10.207], [6.339, 3.681, 1.176], [8.954, 5.248, 0.351], [3.26, 9.279, 4.058], [1.485, 12.688, 9.814], [9.423, 13.385, 4.72], [3.998, 10.69, 9.878], [7.689, 1.783, 2.769], [13.174, 4.104, 2.623], [7.879, 8.145, 4.396], [6.99, 5.022, 10.039], [11.887, 2.515, 12.495], [6.333, 7.932, 1.15], [5.621, 10.554, 6.547], [7.839, 1.357, 12.447], [12.727, 10.229, 12.027], [4.623, 6.656, 6.451], [6.169, 2.582, 9.056], [1.28, 9.413, 7.592], [10.32, 1.998, 8.885], [2.667, 2.609, 8.588], [3.861, 6.673, 10.257], [12.166, 0.168, 3.842], [13.352, 11.26, 4.238]]}}, "structure_relaxed_by_dft": {"cubic_cell_side_angstrom": 13.874, "positions_angstrom": {"As": [[0.726, 6.763, 13.173], [7.324, 7.149, 12.809], [2.496, 3.585, 13.629], [6.453, 8.09, 7.082], [8.547, 11.888, 1.22]], "Sb": [[8.756, 2.249, 6.952], [9.385, 8.875, 12.262], [12.085, 5.302, 7.637], [9.304, 13.235, 10.878], [0.442, 12.421, 7.243], [12.8, 12.946, 11.102], [4.506, 0.205, 13.729], [2.426, 2.097, 5.591], [11.751, 9.159, 9.107], [9.639, 3.879, 11.143], [9.659, 1.757, 0.425], [2.305, 12.34, 3.362], [5.753, 5.364, 4.09]], "Te": [[7.625, 12.679, 8.647], [0.04, 0.474, 13.337], [10.946, 3.059, 3.41], [1.218, 1.154, 2.827], [12.468, 10.319, 1.798], [3.841, 2.135, 1.927], [0.925, 4.671, 11.619], [5.656, 8.344, 10.389], [5.108, 13.004, 9.764], [2.214, 12.477, 13.789], [11.538, 7.833, 6.435], [11.988, 6.805, 13.567], [11.259, 11.839, 8.205], [9.411, 10.251, 6.019], [6.114, 10.68, 3.782], [4.016, 5.743, 0.236], [3.152, 5.406, 3.015], [3.677, 2.181, 11.814], [13.6, 1.427, 6.568], [0.585, 2.551, 9.02], [0.566, 8.556, 5.173], [1.468, 8.619, 11.397], [8.897, 5.087, 6.746], [12.675, 6.926, 2.45], [5.062, 13.176, 3.059], [1.038, 5.769, 8.16], [3.068, 13.135, 6.096], [4.43, 10.044, 0.2], [8.908, 8.767, 9.468], [2.173, 8.969, 1.398], [9.419, 5.306, 3.882], [5.95, 2.66, 5.03], [7.761, 11.245, 12.485], [9.714, 9.559, 1.76], [0.562, 4.9, 5.426], [10.806, 13.081, 0.647], [11.54, 5.975, 10.451], [6.315, 3.788, 1.053], [8.851, 5.396, 0.233], [3.131, 9.268, 4.06], [1.47, 12.838, 9.81], [8.62, 12.527, 4.461], [3.978, 10.42, 9.467], [7.477, 1.802, 2.812], [13.476, 4.275, 2.569], [7.853, 8.173, 4.799], [7.393, 5.061, 9.635], [11.92, 2.701, 12.876], [6.528, 8.405, 1.145], [5.128, 10.378, 6.53], [7.743, 1.331, 12.203], [12.696, 10.302, 12.071], [4.744, 6.14, 6.666], [6.64, 2.49, 8.826], [1.191, 8.746, 7.9], [10.673, 2.025, 9.085], [3.378, 2.653, 8.371], [3.525, 6.469, 10.828], [11.307, 13.704, 4.478], [12.79, 11.329, 4.447]]}}, "run_times": ["a learned potential's quench at 0.5 K/ps in LAMMPS, 4 melts to a run, 4 runs (400 atoms): 4,234 to 5,151 s each on 4 vCPUs (AMD EPYC).", "a learned potential's quench of 6 small cells in LAMMPS (79 atoms): 222 s on 4 vCPUs (AMD EPYC).", "r²SCAN-D3 relaxation, 6 runs (78 to 79 atoms): 141 to 270 s each on 16 vCPUs (AMD EPYC, Intel Xeon).", "r²SCAN-D3 single point, 6 runs (78 to 79 atoms): 9 to 17 s each on 16 vCPUs (AMD EPYC, Intel Xeon).", "HSE06 single point, 6 runs (78 to 79 atoms): 32 to 50 s each on 16 vCPUs (AMD EPYC, Intel Xeon)."]}